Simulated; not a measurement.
{"formula": "CaTeO4", "space_group": "P2/c", "property": "electric field gradients and quadrupole couplings", "method": {"name": "r²SCAN", "program": "dft", "known_error": "In our tests on 74 crystals, 83 quadrupole couplings of various elements lay typically 10% from the measured ones, and within 25% four times in five, though small ones can be far off."}, "notes": ["The gradients are for atoms at rest. Vzz is the tensor's principal value of largest size. A coupling is the size of eQVzz/h, for the isotope's tabulated quadrupole moment Q (Stone, IAEA, INDC(NDS)-0833, 2021). A site's number counts its element's sites in the structure's order.", "Spin–orbit coupling is left out, which can move the gradients at and beside Te. In our tests it moved some heavy elements' by next to nothing, and Bi's in Bi₂Se₃ by over half.", "The remaining notes are on the crystal's structure and ground state.", "The gap in r²SCAN is typically 20 to 30% too narrow, by our tests."], "caution": "Some of these results are doubtful; see the notes after them.", "structure": {"cell": {"a": 5.188, "b": 5.836, "c": 5.226, "beta": 94.05}, "sites": [["Ca", "2e", 0, 0.177, 0.25], ["Te", "2f", 0.5, 0.6588, 0.25], ["O", "4g", 0.2549, 0.1363, 0.6213], ["O", "4g", 0.3016, 0.406, 0.0548]], "relaxed_in": "r²SCAN", "starting_structure": "a guess, made by putting other elements into another crystal's structure, and relaxing or resizing it with learned potentials"}, "values": {"sites": {"Ca": {"Vzz_1e21_V_per_m2": -2.96, "asymmetry": 0.77, "isotope": "43Ca", "quadrupole_coupling_size_MHz": 2.92, "highest_NQR_line_MHz": 0.587}, "Te": {"Vzz_1e21_V_per_m2": 13.1, "asymmetry": 0.86}, "O1": {"Vzz_1e21_V_per_m2": 14.6, "asymmetry": 0.15, "Vzz_axis": "towards a neighbouring Te", "isotope": "17O", "quadrupole_coupling_size_MHz": 9.01, "highest_NQR_line_MHz": 2.69}, "O2": {"Vzz_1e21_V_per_m2": 11.1, "asymmetry": 0.86, "Vzz_axis": "at 34° to its shortest bond (to Te)", "isotope": "17O", "quadrupole_coupling_size_MHz": 6.89, "highest_NQR_line_MHz": 1.86}}}, "ground_state": {"method": "r²SCAN", "program": "dft", "energy_above_hull_meV_per_atom": 30, "magnetic_order": "none"}, "notes_on_the_results": {"notes": ["By Löwdin's projections, O1's p orbital along the axis of Vzz holds 1.44 electrons, and the two across it 1.81 each on average; O2's p orbital along the axis of Vzz holds 1.49 electrons, and the two across it 1.77 each on average. These counts move charge from anions to cations, so they compare only between sites with like neighbours, and to about 0.03 electron. In our tests such counts followed large changes of a gradient, but not always those of about 10%.", "Where the asymmetry is near 1, Vzz's sign and axis say little.", "The remaining notes are on the crystal's structure and ground state.", "The crystal lies 30 meV per atom above another structure of this formula, one from the Materials Project in space group Pbcn."]}, "run_times": {"this_property": ["r²SCAN single point with electric field gradients (12 atoms, 240 k-points): 17 s on 4 vCPUs (AMD EPYC).", "r²SCAN single point (12 atoms, 240 k-points): 18 s on 4 vCPUs (AMD EPYC).", "Together these used 2.3 vCPU-minutes."]}}